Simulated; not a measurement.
{"formula": "Cs2NpBr4Cl2", "space_group": "C2/m", "property": "magnetic ground state among collinear orders", "method": {"name": "r²SCAN+U (U = 1 eV on Np)", "program": "dft", "known_error": "Our tests don't give its error for the magnetic order of a compound of Np or Pu, and it can choose the wrong order, or give one to a crystal that really has none."}, "notes": ["The moments are spins alone, and a site's is that within a sphere whose radius is about 0.4 of its atom's shortest bond.", "The values with spin–orbit coupling rest on a further run, with no atom moved and the spins started along c. All the others leave it out. A small change in an actinide's spin doesn't show that the coupling matters little.", "The moments on neptunium are the spins alone, without the orbital moment, which opposes the spin and is usually as large or larger. The real moments on neptunium, and their order, may be quite different, or they may vanish.", "With spin–orbit coupling a gap in r²SCAN+U is usually too narrow, so it needn't be nearer the real one than the gap without."], "caution": "Some of these results are doubtful; see the notes after them.", "values": {"magnetic_order": "antiferromagnetic", "kind_of_order_is_decided_in_this_method": false, "net_moment_μB_per_formula_unit": 0.0, "site_moments_μB": {"Np": [2.9, -2.9]}, "with_spin_orbit": {"sizes_of_spin_moments_μB": {"Np": 2.75}}, "without_it_on_the_same_k_points": {"sizes_of_spin_moments_μB": {"Np": 2.9}}, "list_of_orders": [{"order": "the ground state's order (spins opposed in all of the Np–Np pairs at 6.35 Å and half at 7.72 Å)", "energy_meV_per_magnetic_atom": -0.3}, {"order": "spins opposed in all of the Np–Np pairs at 6.35 Å and all at 7.72 Å", "energy_meV_per_magnetic_atom": -0.3}, {"order": "spins opposed in none of the Np–Np pairs at 6.35 Å and half at 7.72 Å", "energy_meV_per_magnetic_atom": -0.3}, {"order": "spins opposed in none of the Np–Np pairs at 6.35 Å and all at 7.72 Å", "energy_meV_per_magnetic_atom": -0.2}, {"order": "parallel spins", "energy_meV_per_magnetic_atom": 0}]}, "structure": {"cell": {"a": 13.296, "b": 7.859, "c": 6.348, "beta": 91.99}, "sites": [["Cs", "4i", 0.3318, 0, 0.7357], ["Np", "2a", 0, 0, 0], ["Br", "8j", 0.0879, 0.2536, 0.7636], ["Cl", "4i", 0.1615, 0, 0.243]], "relaxed_in": "r²SCAN+U (U = 1 eV on Np)", "starting_structure": "a calculated one from the Alexandria database"}, "ground_state": {"method": "r²SCAN+U", "program": "dft", "energy_above_hull_meV_per_atom": 7}, "notes_on_the_results": {"notes": ["By their coarse meshes of k-points, the list's energies can be several meV off.", "The lowest orders that were compared lie within 1 meV per magnetic atom of each other, so in this method the crystal would order only below about 10 K, if at all, unless other pairs of spins couple more strongly.", "The magnetic order is undecided, since the lowest states are too close to rank with confidence. One of them has a net moment of 3.0 μB per formula unit, and the values are for another. Spins are opposed in all of the Np–Np pairs at 6.35 Å and in half at 7.72 Å. The spins form alternating (1 1 −1) layers, 4.7 Å apart. With its spins parallel, the net moment is 3.00 μB per formula unit, which counts the spin outside the spheres too.", "This is the lowest state found from seven collinear starts. The list's distances and energies, per Np, are from rougher runs with fewer k-points, on the structure relaxed from parallel spins. With the full k-points, and relaxed only where that promised a gain, this state lies 0.4 meV per Np below parallel spins. Relaxing this order promised next to no gain, so its structure is the one to which the parallel start relaxed. The gap depends on the order: in r²SCAN+U and on the same k-points, another state, with a net moment of 3.0 μB per formula unit, has a gap that is 0.20 eV narrower. The list leaves out further states, from 0.0 up.", "The electrons with a U may settle in several states, and this is the lowest that a search found in this cell."]}}